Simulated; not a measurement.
{"formula": "CoRh2GeO6", "space_group": "R3", "property": "refractive index and optical absorption", "method": {"name": "r²SCAN+U by independent particles, moved to HSE06's gap, without excitons, local fields, phonons or spin–orbit coupling", "program": "dft", "known_error": "We have no test on magnets, and in our tests on 54 other crystals with direct gaps over 1.2 eV, it missed the refractive index measured below the gap by 3% on average."}, "notes": ["In a magnet one shift for all transitions is crude, and those within an ion's own shell, which colour many such crystals, are missing.", "The onsets share the error of HSE06's gap. In our tests on 44 magnetic insulators of 3d metals, HSE06 missed the measured gap, mostly an edge of absorption, by 0.7 eV on average, and was usually too wide.", "Coordinates of k are in the reciprocal axes of the conventional cell.", "The remaining notes are on the crystal's structure and ground state.", "In our tests on oxides, the gap in r²SCAN with a U missed measured ones by 0.5 eV on average, and was about as often too wide as too narrow.", "r²SCAN+U can choose the wrong magnetic order, or give one to a crystal that really has none."], "caution": "The crystal's structure or ground state is in some doubt; see the notes after the results.", "values": {"refractive_index_at_long_wavelengths": 2.55, "electronic_permittivity": 6.52, "refractive_index_at_589_nm": 2.73, "refractive_index_at_589_nm_by_polarisation": {"across c": 2.7, "along c": 2.79}, "birefringence_at_long_wavelengths": 0.054, "birefringence_at_589_nm": 0.082, "abbe_number": 10, "onset_of_direct_absorption_at_1_per_μm_eV": 3.16, "onset_above_band_gap_eV": 0.15, "onset_of_direct_absorption_at_10_per_μm_eV": 3.3, "direct_absorption_at_589_nm_per_μm": 0, "efficiency_of_an_ideal_solar_cell_0.5_μm_thick_by_direct_absorption_percent": 3.0}, "structure": {"cell": {"a": 5.083, "c": 13.714}, "sites": [["Co", "3a", 0, 0, 0], ["Rh", "3a", 0, 0, 0.2037], ["Rh", "3a", 0, 0, 0.7062], ["Ge", "3a", 0, 0, 0.5076], ["O", "9b", 0.0024, 0.7115, 0.6033], ["O", "9b", 0.0066, 0.3606, 0.7788]], "relaxed_in": "r²SCAN+U (U = 2.3 eV on Co)", "starting_structure": "a calculated one from the Alexandria database"}, "ground_state": {"method": "r²SCAN+U", "program": "dft", "energy_above_hull_meV_per_atom": 31, "magnetic_order": "ferromagnetic", "kind_of_order_is_decided_in_this_method": false}, "notes_on_the_results": {"notes": ["Every transition is moved up by 1.42 eV, which makes the least direct gap 3.09 eV, as in HSE06. The band gap in HSE06 is 3.01 eV, and without phonons nothing is absorbed between the two.", "The transition across r²SCAN+U's least direct gap, at the zone-boundary point k = (0, 0.5, 1), is forbidden or nearly so: its Kane energy 2|p|²/m is under 0.01 eV. The first transition at that point whose mean Kane energy is 1 eV or more lies 2.98 eV higher.", "The polarisations' onsets lie close together: their spread, from where one reaches 1 per μm to where all do, is 0.01 eV.", "Up to 10 eV, the mean ε₂, smoothed by 0.1 eV, has peaks of 8.7 at 3.8 eV, 7.8 at 4.5 eV and 6.8 at 6.6 eV.", "Sunlight (AM1.5G) offers 1.8 mA/cm² above the band gap of 3.01 eV, of which a film 500 nm thick on a mirror, with no reflection at its front, absorbs 1.2 by direct transitions. With only the radiative loss of a perfect absorber with that gap, a film's efficiency would be 3.0%.", "The remaining notes are on the crystal's structure and ground state.", "The magnetic order is undecided, since the lowest states are too close to rank with confidence.", "The gap depends on the order: in r²SCAN+U and on the same k-points, another state, with opposed spins and no net moment, has a gap that is 0.05 eV wider."]}, "run_times": {"this_property": ["HSE06 single point with band energies (10 atoms, 4×4×4 k-mesh, bands at 2 k-points, spin-polarised): 36 s on 16 vCPUs (AMD EPYC).", "r²SCAN+U single point with independent-particle optics (10 atoms, 8×8×8 k-mesh, 93 bands, k·p interpolation between the k-points, spin-polarised): 39 s on 16 vCPUs (AMD EPYC).", "r²SCAN+U single point with independent-particle optics (10 atoms, 8×8×8 k-mesh, 1 k-point for the optics, 29 empty bands, spin-polarised): 38 s on 16 vCPUs (AMD EPYC).", "Together these used 30 vCPU-minutes."]}}